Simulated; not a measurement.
{"formula": "SnGeSe2", "space_group": "Pmn2_1", "property": "band gap", "method": {"name": "HSE06, without phonons or spin–orbit coupling, but for the values that name the coupling", "program": "dft", "known_error": "In our tests on 27 semiconductors to which it gave under 1 eV, HSE06 missed the measured gap by 0.2 eV on average."}, "notes": ["HSE06's band edges were sought on its k-mesh, at points where the ground state's bands lie at or near their edges, and where its own levels pointed to a narrower gap. So a place that symmetry doesn't fix is usually taken from those bands, and is only rough.", "The change that spin–orbit coupling makes to the gap is from HSE06 made self-consistent with it.", "Coordinates of k are in the reciprocal axes of the conventional cell."], "structure": {"cell": {"a": 3.957, "b": 11.177, "c": 4.582}, "sites": [["Sn", "2a", 0, 0.1385, 0], ["Ge", "2a", 0, 0.6231, 0.2657], ["Se", "2a", 0, 0.4015, 0.4047], ["Se", "2a", 0, 0.8943, 0.9075]], "relaxed_in": "r²SCAN+rVV10", "starting_structure": "a calculated one from the Open Quantum Materials Database"}, "values": {"band_gap_eV": 0.96, "gap_type": "indirect", "valence_top_at": "near k = (0, 0.5, 0.41)", "conduction_bottom_at": "near k = (0.35, 0, 0)", "least_direct_gap_eV": 1.4, "least_direct_gap_at": "near k = (0, 0.39, 0.41)", "band_gap_with_spin_orbit_eV": 0.91, "least_direct_gap_with_spin_orbit_eV": 1.38}, "ground_state": {"method": "r²SCAN+rVV10", "program": "dft", "energy_above_hull_meV_per_atom": 23, "band_gap_eV": 0.77, "band_gap_with_spin_orbit_eV": 0.72, "magnetic_order": "none"}, "run_times": {"this_property": ["HSE06 single point with band energies, 2 runs (8 atoms): 12 s (18 k-points, bands at 3 k-points) and 36 s (72 k-points, bands at 8 k-points) on 16 vCPUs (AMD EPYC).", "HSE06+SOC single point with band energies (8 atoms, 18 k-points, bands at 3 k-points): 69 s on 16 vCPUs (AMD EPYC).", "Together these used 31 vCPU-minutes."]}}